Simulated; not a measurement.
{"material": "Ir(111) on ZrO₂(001) (tetragonal zirconia structure)", "family": "metal films on oxides and halides", "design": {"metal": "Ir(111)", "substrate": "t-ZrO2(001)"}, "interface": "Ir(111) on ZrO₂(001) (tetragonal zirconia structure)", "metal_structure": "fcc", "model": "A clean film on a clean face, at 0 K. It is strained to a common cell with at least six of its atoms to a layer, and never to a smaller one or a multiple of that, even where the two lattices match, so it usually meets the face at many different sites. The work of adhesion is the work to part them, or twice the metal's surface energy if that is less. The contact angle follows from it by the Young–Dupré equation.", "method": "r²SCAN+rVV10 with PAW at 450 eV, in the DFT code. The learned potential PET-MAD searched for the face's reconstruction and the film's placing, and DFT relaxed the lowest that it found, with the ceramic's lower half held and the film's outer layers rigid. There is no dipole correction. Each material's crystal and surface energy, and an insulator's band edges, were calculated once beforehand, and aren't among this design's timed runs.", "check_against_measurements": {"summary": "The work of adhesion was compared with published wetting, mostly read at second hand (Harding 1970, Ogino 1973, Li 1992, Gladkikh 2015, and others). Nearly all is of liquid drops, whose works were divided by 0.78, the median ratio of the liquids' measured tensions to the calculated surface energies. On 46 pairs, changes were 0.73 J/m² off, against 0.84 for predicting none, but changes of substrate alone were no better than predicting none, and Fe, Co and Ni on silica came out about 1 J/m² too low. So the least change is supported only for a change of metal. A single contact angle, fitted to all pairs, does better, at 0.60. Pairs that reacted in the laboratory were left out, though some are allowed here, such as Ti on MgO. The angle was not scored, and the height and the barrier are unchecked. Three pairs that were found later, on Y₂O₃ and BaTiO₃, were missed by 0.4 to 0.6 J/m², and leave those figures nearly as they are. Only 16 of the listed crystals were compared, so the rest are unchecked, as are films of Sb, Bi and compounds.", "properties": {"work of adhesion": {"bar": "missed, with an error in a change of 0.73 J/m² where at most 0.45 was allowed, and 73% of signs right where 80% were needed", "least_change_taken_as_resolved": "0.8 J/m²"}}, "failed": {"a work of adhesion's change between two substrates": "an error in a change of 0.68 J/m², against a bar of 0.45 and 0.60 for predicting no change"}}, "work_of_adhesion_J_per_m2": 1.35, "work_to_part_J_per_m2": 1.35, "work_to_part_before_sides_relax_J_per_m2": 1.89, "work_to_part_by_PET_MAD_J_per_m2": 0.92, "given_back_as_sides_relax_J_per_m2": {"film": 0.09, "ceramic": 0.45}, "contact_angle_degrees": 122, "metal_surface_energy_J_per_m2": 2.91, "ceramic_surface_energy_mean_of_both_faces_J_per_m2": 1.67, "first_layer_above_highest_ceramic_atom_angstrom": 1.99, "first_layer_to_nearest_ceramic_atom": {"Ir–O": {"least_angstrom": 2.02, "mean_angstrom": 2.56, "film_atoms": 12, "film_atoms_near_the_least": 6, "near_means_within_angstrom": 0.35}, "Ir–Zr": {"least_angstrom": 2.87, "mean_angstrom": 3.24, "film_atoms": 12, "film_atoms_near_the_least": 6, "near_means_within_angstrom": 0.35}}, "in_the_top_angstrom_of_a_cell_of_the_bare_face": "1 O and 1 Zr", "area_angstrom2": 77.5, "film_principal_strains": [0.0421, -0.0268], "angle_as_laid_between_film_shortest_in_plane_bond_and_face_shortest_repeat_degrees": 0.0, "k_mesh": [3, 3, 1], "electron_barrier_with_HSE06_edges_eV": 1.95, "ceramic_HSE06_gap_on_its_mesh_eV": 5.71, "barrier_range_over_the_middle_atoms_eV": 0.33, "barrier_definition": "The bulk's HSE06 conduction edge, lined up on the electrostatic potential at the slab's middle atoms, less the slab's r²SCAN+rVV10 Fermi level. The range is the span of those atoms' line-ups. That span is between single sites of a thin, relaxed slab, and isn't the mean's error. In 173 test designs the innermost atoms alone moved the mean by at most about 0.25 eV.", "bulk_HSE06_and_r2SCAN_edges_seconds_on_16_CPUs": 43, "structure_relaxed_by_PET_MAD": {"cell_angstrom": [[3.593, 7.187, 0.0], [-7.187, 7.187, 0.0], [0.0, 0.0, 29.408]], "elements": ["O", "O", "O", "O", "O", "O", "Zr", "Zr", "Zr", "Zr", "Zr", "Zr", "O", "O", "O", "O", "O", "O", "O", "O", "O", "O", "O", "O", "Zr", "Zr", "Zr", "Zr", "Zr", "Zr", "O", "O", "O", "O", "O", "O", "O", "O", "O", "O", "O", "O", "Zr", "Zr", "Zr", "Zr", "Zr", "Zr", "O", "O", "O", "O", "O", "O", "O", "O", "O", "O", "O", "O", "Zr", "Zr", "Zr", "Zr", "Zr", "Zr", "O", "O", "O", "O", "O", "O", "Ir", "Ir", "Ir", "Ir", "Ir", "Ir", "Ir", "Ir", "Ir", "Ir", "Ir", "Ir", "Ir", "Ir", "Ir", "Ir", "Ir", "Ir", "Ir", "Ir", "Ir", "Ir", "Ir", "Ir", "Ir", "Ir", "Ir", "Ir", "Ir", "Ir", "Ir", "Ir", "Ir", "Ir", "Ir", "Ir", "Ir", "Ir", "Ir", "Ir", "Ir", "Ir", "Ir", "Ir", "Ir", "Ir", "Ir", "Ir"], "positions_angstrom": [[-1.832, 3.592, 5.5], [-1.832, 7.185, 5.5], [-1.832, 10.779, 5.5], [-5.426, 7.185, 5.5], [1.761, 3.592, 5.5], [1.761, 7.185, 5.5], [-0.037, 10.779, 6.444], [-3.631, 7.185, 6.444], [-3.631, 10.779, 6.444], [3.556, 7.185, 6.444], [-0.037, 3.592, 6.444], [-0.037, 7.185, 6.444], [-3.624, 5.389, 7.387], [-3.624, 8.982, 7.387], [-3.624, 12.576, 7.387], [-0.031, 1.795, 7.387], [-0.031, 5.389, 7.387], [-0.031, 8.982, 7.387], [-1.818, 3.592, 8.101], [-1.818, 7.186, 8.101], [-1.818, 10.779, 8.101], [-5.412, 7.186, 8.101], [1.775, 3.592, 8.101], [1.775, 7.186, 8.101], [-1.796, 5.389, 9.085], [-1.796, 8.983, 9.085], [-5.389, 5.389, 9.085], [-5.389, 8.983, 9.085], [1.798, 5.389, 9.085], [-1.796, 1.796, 9.085], [-3.594, 5.39, 10.118], [-3.594, 8.984, 10.118], [-3.594, 12.577, 10.118], [0.0, 1.797, 10.118], [-0.0, 5.39, 10.118], [0.0, 8.984, 10.118], [-1.801, 3.59, 10.721], [-1.796, 7.175, 10.738], [-1.807, 10.779, 10.752], [-5.393, 7.182, 10.821], [1.794, 3.581, 10.752], [1.798, 7.189, 10.749], [0.004, 10.795, 11.716], [-3.562, 7.164, 11.725], [-3.595, 10.748, 11.741], [-3.608, 14.337, 11.74], [-0.004, 3.52, 11.721], [0.005, 7.159, 11.707], [-3.679, 5.404, 12.761], [-3.594, 8.933, 12.738], [-3.735, 12.565, 12.732], [-0.064, 1.734, 12.767], [-0.043, 5.348, 12.714], [-0.087, 8.974, 12.717], [-1.872, 3.568, 13.311], [-1.814, 7.15, 13.423], [-1.882, 10.805, 13.414], [-5.502, 7.158, 13.7], [1.723, 3.507, 13.411], [1.653, 7.167, 13.435], [-1.736, 5.338, 14.303], [-1.898, 8.981, 14.309], [-1.766, 12.508, 14.514], [-5.551, 8.995, 14.524], [1.78, 5.333, 14.301], [1.616, 8.983, 14.311], [-3.456, 5.027, 15.284], [-3.619, 9.282, 15.271], [-3.692, 12.254, 15.283], [-0.268, 2.136, 15.293], [0.013, 5.001, 15.256], [-0.134, 9.322, 15.266], [-1.959, 16.668, 17.424], [-0.542, 14.321, 17.399], [0.887, 11.999, 17.223], [-4.614, 16.675, 17.241], [-3.177, 14.351, 17.409], [-1.745, 11.958, 17.418], [-0.183, 9.489, 17.32], [-5.867, 14.327, 17.34], [-0.806, 19.153, 17.246], [0.659, 16.696, 17.238], [2.158, 14.327, 17.333], [-3.55, 19.206, 17.306], [-2.149, 18.374, 19.464], [-0.621, 15.898, 19.569], [0.875, 13.497, 19.538], [-4.846, 18.333, 19.414], [-3.33, 15.934, 19.567], [-1.831, 13.505, 19.579], [-0.32, 11.081, 19.509], [-6.012, 15.951, 19.484], [-4.528, 13.518, 19.543], [-3.046, 11.082, 19.519], [2.052, 15.932, 19.483], [-3.626, 20.718, 19.534], [-2.259, 19.891, 21.694], [-0.762, 17.496, 21.694], [0.736, 15.1, 21.694], [2.233, 12.704, 21.694], [-3.457, 17.496, 21.694], [-1.959, 15.1, 21.694], [-0.462, 12.704, 21.694], [1.035, 10.309, 21.694], [-4.654, 15.1, 21.694], [-3.157, 12.704, 21.694], [-1.66, 10.309, 21.694], [-0.163, 7.913, 21.694], [-2.059, 16.697, 23.908], [-0.562, 14.302, 23.908], [0.935, 11.906, 23.908], [-4.754, 16.697, 23.908], [-3.257, 14.302, 23.908], [-1.76, 11.906, 23.908], [-0.262, 9.51, 23.908], [-5.952, 14.302, 23.908], [-0.861, 19.093, 23.908], [0.636, 16.697, 23.908], [2.133, 14.302, 23.908], [-3.556, 19.093, 23.908]]}, "structure_relaxed_by_DFT": {"cell_angstrom": [[3.593, 7.187, 0.0], [-7.187, 7.187, 0.0], [0.0, 0.0, 29.408]], "elements": ["O", "O", "O", "O", "O", "O", "Zr", "Zr", "Zr", "Zr", "Zr", "Zr", "O", "O", "O", "O", "O", "O", "O", "O", "O", "O", "O", "O", "Zr", "Zr", "Zr", "Zr", "Zr", "Zr", "O", "O", "O", "O", "O", "O", "O", "O", "O", "O", "O", "O", "Zr", "Zr", "Zr", "Zr", "Zr", "Zr", "O", "O", "O", "O", "O", "O", "O", "O", "O", "O", "O", "O", "Zr", "Zr", "Zr", "Zr", "Zr", "Zr", "O", "O", "O", "O", "O", "O", "Ir", "Ir", "Ir", "Ir", "Ir", "Ir", "Ir", "Ir", "Ir", "Ir", "Ir", "Ir", "Ir", "Ir", "Ir", "Ir", "Ir", "Ir", "Ir", "Ir", "Ir", "Ir", "Ir", "Ir", "Ir", "Ir", "Ir", "Ir", "Ir", "Ir", "Ir", "Ir", "Ir", "Ir", "Ir", "Ir", "Ir", "Ir", "Ir", "Ir", "Ir", "Ir", "Ir", "Ir", "Ir", "Ir", "Ir", "Ir"], "positions_angstrom": [[-1.832, 3.592, 5.5], [-1.832, 7.185, 5.5], [-1.832, 10.779, 5.5], [-5.426, 7.185, 5.5], [1.761, 3.592, 5.5], [1.761, 7.185, 5.5], [-0.037, 10.779, 6.444], [-3.631, 7.185, 6.444], [-3.631, 10.779, 6.444], [3.556, 7.185, 6.444], [-0.037, 3.592, 6.444], [-0.037, 7.185, 6.444], [-3.624, 5.389, 7.387], [-3.624, 8.982, 7.387], [-3.624, 12.576, 7.387], [-0.031, 1.795, 7.387], [-0.031, 5.389, 7.387], [-0.031, 8.982, 7.387], [-1.818, 3.592, 8.101], [-1.818, 7.186, 8.101], [-1.818, 10.779, 8.101], [-5.412, 7.186, 8.101], [1.775, 3.592, 8.101], [1.775, 7.186, 8.101], [-1.796, 5.389, 9.085], [-1.796, 8.983, 9.085], [-5.389, 5.389, 9.085], [-5.389, 8.983, 9.085], [1.798, 5.389, 9.085], [-1.796, 1.796, 9.085], [-3.594, 5.39, 10.118], [-3.594, 8.984, 10.118], [-3.594, 12.577, 10.118], [0.0, 1.797, 10.118], [0.0, 5.39, 10.118], [0.0, 8.984, 10.118], [-1.801, 3.594, 10.696], [-1.797, 7.178, 10.705], [-1.805, 10.785, 10.717], [-5.393, 7.185, 10.784], [1.796, 3.584, 10.718], [1.799, 7.19, 10.713], [-0.003, 10.816, 11.724], [-3.569, 7.184, 11.72], [-3.597, 10.767, 11.748], [-3.61, 14.356, 11.735], [-0.003, 3.544, 11.725], [0.003, 7.177, 11.701], [-3.652, 5.427, 12.736], [-3.568, 8.944, 12.714], [-3.691, 12.587, 12.716], [-0.037, 1.752, 12.736], [-0.009, 5.374, 12.695], [-0.055, 8.983, 12.689], [-1.839, 3.591, 13.28], [-1.777, 7.165, 13.381], [-1.848, 10.809, 13.355], [-5.466, 7.176, 13.656], [1.762, 3.532, 13.356], [1.696, 7.184, 13.389], [-1.709, 5.365, 14.299], [-1.86, 8.982, 14.288], [-1.75, 12.513, 14.472], [-5.521, 9.019, 14.485], [1.789, 5.36, 14.287], [1.639, 8.995, 14.281], [-3.43, 4.99, 15.21], [-3.583, 9.314, 15.208], [-3.682, 12.194, 15.212], [-0.251, 2.15, 15.228], [0.035, 4.869, 15.186], [-0.106, 9.451, 15.187], [-1.96, 16.704, 17.312], [-0.537, 14.316, 17.263], [0.896, 12.02, 17.153], [-4.614, 16.668, 17.162], [-3.172, 14.36, 17.275], [-1.728, 11.958, 17.303], [-0.176, 9.51, 17.212], [-5.867, 14.341, 17.194], [-0.793, 19.141, 17.159], [0.668, 16.731, 17.17], [2.171, 14.333, 17.185], [-3.531, 19.182, 17.206], [-2.145, 18.363, 19.357], [-0.62, 15.9, 19.442], [0.878, 13.516, 19.394], [-4.844, 18.325, 19.309], [-3.315, 15.924, 19.446], [-1.83, 13.514, 19.434], [-0.321, 11.09, 19.395], [-6.008, 15.94, 19.358], [-4.527, 13.521, 19.392], [-3.036, 11.094, 19.402], [2.06, 15.92, 19.351], [-3.616, 20.708, 19.377], [-2.264, 19.895, 21.569], [-0.767, 17.5, 21.569], [0.73, 15.104, 21.569], [2.228, 12.708, 21.569], [-3.462, 17.5, 21.569], [-1.965, 15.104, 21.569], [-0.468, 12.708, 21.569], [1.03, 10.313, 21.569], [-4.66, 15.104, 21.569], [-3.163, 12.708, 21.569], [-1.665, 10.313, 21.569], [-0.168, 7.917, 21.569], [-2.065, 16.701, 23.783], [-0.567, 14.305, 23.783], [0.93, 11.91, 23.783], [-4.76, 16.701, 23.783], [-3.262, 14.305, 23.783], [-1.765, 11.91, 23.783], [-0.268, 9.514, 23.783], [-5.958, 14.305, 23.783], [-0.867, 19.097, 23.783], [0.63, 16.701, 23.783], [2.128, 14.305, 23.783], [-3.562, 19.097, 23.783]]}, "run_times": ["search of a film's placings with PET-MAD (120 atoms): 77 s on 16 vCPUs (Intel Xeon).", "r²SCAN+rVV10 relaxation of a slab, 5 runs (48 to 120 atoms): 26 to 417 s each on 16 vCPUs (AMD EPYC, Intel Xeon).", "r²SCAN+rVV10 levels of a slab (120 atoms): 95 s on 16 vCPUs (AMD EPYC)."]}